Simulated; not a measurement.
{"material": "amorphous Zr₀.₉Al₀.₁O₁.₁₉N₀.₅₁ on GaN", "family": "amorphous insulators on GaN and silicon carbide", "design": {"channel": "GaN", "host": "Zr", "guest": "Al", "share": 0.1, "nitrogen": 0.3}, "what": "one cell of amorphous Zr₀.₉Al₀.₁O₁.₁₉N₀.₅₁", "formula": "Al4Zr35N20O46", "method": "Quenched from the melt with the learned potential PET-MAD, which also gave the vibrations, and relaxed with its cell in r²SCAN (our DFT code). The gap with vibrations is from one snapshot, so its difference from the gap at rest is noisy. A gap is at Γ. It passes over one filled level for every 20 anions, and up to as many empty ones that are spread over fewer than ten atoms. The optical permittivity is from r²SCAN in VASP.", "check_against_measurements": {"summary": "Barriers for holes were compared with 18 photoemission values from three groups, mostly of simple oxides on GaN. A change of insulator within one group's values was 0.63 eV off, against 1.03 eV for predicting no change, but among the metal oxides alone it was hardly better than predicting no change. Barriers for electrons failed the same check (1.6 eV off, no better than no change), and oxynitrides, the interface's own dipole and the other properties are unchecked.", "properties": {"barrier for holes": {"bar": "missed, with an error in a change of 0.63 eV, where 0.5 was allowed and predicting no change gives 1.03", "least_change_taken_as_resolved": "0.65 eV"}}, "failed": {"barrier for electrons": "an error in a change of 1.63 eV, against a bar of 0.50 and 1.60 for predicting no change"}}, "known_limit": "Against 12 measured cases on GaN and SiC, ten of this method's conduction edges were within about 0.8 eV, as often high as low. MgO's was about 3 eV too low, and that of an oxide of Al and Ti 1.5 eV too high. So a change in the barrier for electrons between insulators was no better than predicting none.", "caveats": ["By our own rule, a cell is partly crystallised if its cations' strongest Bragg peak is over half a perfect crystal's. Glassy ones have 0.15 to 0.4 of it, and some lie between.", "The hybrid's gaps of these glasses can miss those of real films by about 2 eV either way. Silica's is 9.9 eV against a measured 8.9 (Afanas'ev and Stesmans, 2000), and MgO's barriers on GaN are 2.3 eV for holes and 0.1 for electrons, against a measured 1.2 and 2.8 (Supardan and colleagues, 2019)."], "quench_ps": 13.8, "partly_crystallised": false, "density_g_cm3": 5.319, "optical_permittivity_zz": 5.582, "gap_ev": {"r2scan": 2.883, "hse06": 3.671, "dielectric_dependent_pbe0": 3.867, "dielectric_dependent_pbe0_with_vibrations": 3.58}, "cations": {"Al": {"anions_around": 4.75, "median_bond_angstrom": 1.857}, "Zr": {"anions_around": 6.314, "median_bond_angstrom": 2.154}}, "largest_force_left_ev_angstrom": 0.055, "structure_from_learned_potential": {"lattice_angstrom": [[11.073, 0.0, 0.0], [0.0, 11.073, 0.0], [0.0, 0.0, 11.073]], "sites_fractional": [["O", 0.9983, 0.9757, 0.0292], ["Zr", 0.9783, 0.7845, 0.5569], ["Zr", 0.2164, 0.7647, 0.7272], ["Zr", 0.1055, 0.4996, 0.8182], ["Zr", 0.8511, 0.9549, 0.1624], ["N", 0.4046, 0.0271, 0.6798], ["N", 0.899, 0.119, 0.7526], ["Zr", 0.6435, 0.3893, 0.3009], ["O", 0.0613, 0.2782, 0.2086], ["O", 0.9455, 0.6012, 0.1215], ["Zr", 0.6793, 0.0817, 0.3539], ["N", 0.2436, 0.3621, 0.3967], ["O", 0.7887, 0.0425, 0.0003], ["Zr", 0.336, 0.7435, 0.0098], ["O", 0.1893, 0.6579, 0.8869], ["O", 0.1636, 0.8532, 0.5774], ["O", 0.2514, 0.3878, 0.809], ["O", 0.314, 0.6109, 0.4181], ["O", 0.3651, 0.1823, 0.8622], ["Zr", 0.315, 0.4803, 0.2606], ["N", 0.6897, 0.5329, 0.8364], ["O", 0.764, 0.6633, 0.3537], ["Zr", 0.8515, 0.5221, 0.4645], ["O", 0.0795, 0.18, 0.4258], ["O", 0.4315, 0.5187, 0.6406], ["N", 0.5944, 0.9776, 0.511], ["O", 0.1235, 0.4239, 0.9952], ["Zr", 0.7848, 0.6776, 0.1717], ["O", 0.6129, 0.2077, 0.6472], ["N", 0.1477, 0.1521, 0.639], ["O", 0.3669, 0.2772, 0.6026], ["Zr", 0.9525, 0.1369, 0.9276], ["Zr", 0.2559, 0.2809, 0.9739], ["Zr", 0.6868, 0.1855, 0.0751], ["N", 0.6623, 0.4653, 0.4819], ["O", 0.8018, 0.8679, 0.6019], ["O", 0.306, 0.3389, 0.1467], ["O", 0.762, 0.9154, 0.3342], ["Zr", 0.1829, 0.9892, 0.0759], ["O", 0.3552, 0.8988, 0.1606], ["Zr", 0.2292, 0.2072, 0.2681], ["O", 0.1314, 0.0411, 0.2428], ["O", 0.458, 0.5974, 0.9401], ["N", 0.5881, 0.2404, 0.4051], ["N", 0.1527, 0.7966, 0.0787], ["O", 0.6771, 0.5498, 0.11], ["Zr", 0.146, 0.9868, 0.4345], ["Al", 0.2308, 0.2347, 0.5146], ["O", 0.5845, 0.3285, 0.1304], ["Zr", 0.0331, 0.8038, 0.9317], ["Zr", 0.1439, 0.5212, 0.4752], ["Zr", 0.9939, 0.4235, 0.122], ["N", 0.8442, 0.797, 0.9283], ["O", 0.4848, 0.8709, 0.9874], ["Zr", 0.4631, 0.1297, 0.5259], ["Zr", 0.3619, 0.772, 0.2973], ["O", 0.0065, 0.3472, 0.7699], ["Zr", 0.7668, 0.047, 0.6415], ["O", 0.5787, 0.7099, 0.5924], ["O", 0.8057, 0.3662, 0.6468], ["Zr", 0.6869, 0.8087, 0.4577], ["Zr", 0.0853, 0.704, 0.2328], ["O", 0.9985, 0.4009, 0.5007], ["N", 0.0155, 0.6482, 0.4302], ["N", 0.8401, 0.4058, 0.2939], ["Zr", 0.2429, 0.0706, 0.7734], ["Zr", 0.5268, 0.8938, 0.6813], ["O", 0.8997, 0.3013, 0.003], ["N", 0.1395, 0.1458, 0.9424], ["Al", 0.3781, 0.3862, 0.715], ["O", 0.4936, 0.4949, 0.3078], ["O", 0.7098, 0.8398, 0.1208], ["Zr", 0.5071, 0.5758, 0.4774], ["Zr", 0.9807, 0.2354, 0.6229], ["Zr", 0.5881, 0.4495, 0.9798], ["Al", 0.4595, 0.0103, 0.0969], ["Zr", 0.8134, 0.6802, 0.7906], ["Zr", 0.527, 0.6161, 0.7722], ["N", 0.8204, 0.1757, 0.4975], ["N", 0.3323, 0.6515, 0.1686], ["N", 0.8148, 0.1365, 0.2263], ["O", 0.9279, 0.5459, 0.861], ["Zr", 0.8206, 0.3879, 0.8245], ["O", 0.1921, 0.8256, 0.3399], ["N", 0.682, 0.2842, 0.9113], ["Zr", 0.5468, 0.1774, 0.8199], ["N", 0.1907, 0.904, 0.8554], ["N", 0.309, 0.1102, 0.4186], ["O", 0.9794, 0.9375, 0.4588], ["O", 0.3253, 0.1166, 0.1047], ["Al", 0.694, 0.3016, 0.5431], ["O", 0.574, 0.0574, 0.2044], ["O", 0.8432, 0.6441, 0.6044], ["O", 0.1648, 0.5748, 0.6523], ["O", 0.6345, 0.7674, 0.8054], ["Zr", 0.9234, 0.243, 0.3389], ["O", 0.9352, 0.8058, 0.2151], ["O", 0.3967, 0.7592, 0.7477], ["Zr", 0.6695, 0.8964, 0.9376], ["O", 0.5263, 0.7434, 0.3734], ["O", 0.1267, 0.5219, 0.2478], ["O", 0.4868, 0.3778, 0.8295], ["O", 0.554, 0.0894, 0.9872], ["O", 0.0112, 0.7541, 0.7441], ["N", 0.6432, 0.0047, 0.7791]]}, "structure_after_r2scan": {"lattice_angstrom": [[11.038, -0.247, 0.124], [-0.247, 11.027, 0.38], [0.124, 0.38, 11.092]], "sites_fractional": [["O", 0.0011, 0.9781, 0.0275], ["Zr", 0.9923, 0.7668, 0.5577], ["Zr", 0.223, 0.8037, 0.7291], ["Zr", 0.1037, 0.507, 0.8125], ["Zr", 0.8547, 0.9584, 0.1742], ["N", 0.3726, 0.987, 0.6733], ["N", 0.8884, 0.114, 0.7662], ["Zr", 0.6457, 0.3944, 0.297], ["O", 0.062, 0.2839, 0.2039], ["O", 0.9623, 0.6158, 0.0937], ["Zr", 0.6876, 0.0802, 0.3751], ["N", 0.242, 0.36, 0.3899], ["O", 0.7906, 0.0472, 0.012], ["Zr", 0.3396, 0.726, 0.992], ["O", 0.1802, 0.6675, 0.8788], ["O", 0.1704, 0.85, 0.562], ["O", 0.2442, 0.3911, 0.7917], ["O", 0.3188, 0.6058, 0.4156], ["O", 0.3748, 0.1994, 0.8379], ["Zr", 0.3172, 0.4873, 0.2541], ["N", 0.6861, 0.5372, 0.8381], ["O", 0.7724, 0.6623, 0.3393], ["Zr", 0.8548, 0.5211, 0.4498], ["O", 0.0854, 0.1635, 0.4101], ["O", 0.4334, 0.4932, 0.6355], ["N", 0.6004, 0.976, 0.531], ["O", 0.1252, 0.426, 0.9885], ["Zr", 0.7954, 0.6818, 0.148], ["O", 0.583, 0.2236, 0.656], ["N", 0.1278, 0.1645, 0.6388], ["O", 0.3508, 0.2538, 0.6049], ["Zr", 0.9581, 0.1485, 0.9284], ["Zr", 0.2643, 0.2991, 0.9645], ["Zr", 0.7033, 0.1884, 0.0864], ["N", 0.6638, 0.4612, 0.4742], ["O", 0.8066, 0.8557, 0.6293], ["O", 0.309, 0.3589, 0.1361], ["O", 0.7603, 0.9127, 0.3453], ["Zr", 0.1919, 0.9934, 0.0617], ["O", 0.3734, 0.9252, 0.1742], ["Zr", 0.2261, 0.2144, 0.2595], ["O", 0.1361, 0.0407, 0.2273], ["O", 0.4569, 0.5851, 0.9558], ["N", 0.5903, 0.235, 0.4119], ["N", 0.1662, 0.8038, 0.07], ["O", 0.6825, 0.5411, 0.1176], ["Zr", 0.1505, 0.9745, 0.4105], ["Al", 0.2205, 0.2264, 0.5052], ["O", 0.5877, 0.3181, 0.1382], ["Zr", 0.0286, 0.7997, 0.9391], ["Zr", 0.1477, 0.519, 0.4738], ["Zr", 0.9927, 0.4316, 0.1195], ["N", 0.8322, 0.7805, 0.9431], ["O", 0.4768, 0.8455, 0.9715], ["Zr", 0.4557, 0.1238, 0.5277], ["Zr", 0.3796, 0.7787, 0.2926], ["O", 0.9946, 0.3406, 0.7884], ["Zr", 0.7698, 0.0294, 0.654], ["O", 0.5756, 0.6945, 0.602], ["O", 0.7989, 0.3673, 0.6485], ["Zr", 0.7059, 0.7815, 0.4675], ["Zr", 0.0942, 0.7067, 0.2274], ["O", 0.9966, 0.3914, 0.4935], ["N", 0.0232, 0.6404, 0.4209], ["N", 0.8488, 0.4101, 0.2865], ["Zr", 0.2386, 0.0912, 0.7632], ["Zr", 0.52, 0.882, 0.6903], ["O", 0.8873, 0.3013, 0.0142], ["N", 0.1489, 0.1577, 0.9366], ["Al", 0.382, 0.3555, 0.7202], ["O", 0.4948, 0.4918, 0.3052], ["O", 0.7078, 0.8427, 0.1322], ["Zr", 0.5056, 0.5649, 0.4745], ["Zr", 0.9676, 0.2445, 0.6375], ["Zr", 0.5848, 0.4502, 0.9916], ["Al", 0.4597, 0.0558, 0.1327], ["Zr", 0.803, 0.6974, 0.787], ["Zr", 0.5153, 0.5947, 0.7708], ["N", 0.8173, 0.1736, 0.5101], ["N", 0.3427, 0.6642, 0.1699], ["N", 0.8271, 0.1364, 0.2384], ["O", 0.9258, 0.5532, 0.84], ["Zr", 0.8125, 0.3973, 0.8234], ["O", 0.2038, 0.8205, 0.3294], ["N", 0.6751, 0.2888, 0.9165], ["Zr", 0.5591, 0.1722, 0.8348], ["N", 0.1821, 0.9231, 0.854], ["N", 0.3076, 0.1077, 0.414], ["O", 0.9804, 0.9123, 0.4477], ["O", 0.3296, 0.1431, 0.0992], ["Al", 0.6865, 0.299, 0.5472], ["O", 0.5856, 0.0786, 0.2227], ["O", 0.8309, 0.6506, 0.5779], ["O", 0.14, 0.5849, 0.6408], ["O", 0.6275, 0.7645, 0.8127], ["Zr", 0.9316, 0.245, 0.3457], ["O", 0.9414, 0.8047, 0.2063], ["O", 0.3893, 0.736, 0.7616], ["Zr", 0.6564, 0.8895, 0.9496], ["O", 0.5389, 0.739, 0.3811], ["O", 0.1271, 0.5251, 0.2361], ["O", 0.4733, 0.3987, 0.8449], ["O", 0.5567, 0.0765, 0.0036], ["O", 0.0084, 0.7729, 0.7487], ["N", 0.6326, 0.004, 0.7871]]}, "run_times": ["r²SCAN and HSE06 on the channel's crystal in our DFT code (4 atoms): 11 s on 16 vCPUs (Intel Xeon).", "melt, quench and vibrations of the glass with PET-MAD, 6 runs (105 atoms): 1,179 to 2,514 s each on 4 vCPUs (AMD EPYC, Intel Xeon).", "r²SCAN relaxation of the glass in our DFT code, 6 runs (105 atoms): 302 to 735 s each on 16 vCPUs (AMD EPYC, Intel Xeon).", "levels of the glass in our DFT code, once with HSE06 and twice with dielectric-dependent PBE0, 6 runs (105 atoms): 229 to 578 s each on 16 vCPUs (AMD EPYC, Intel Xeon).", "melt and quench of the insulator on the channel with PET-MAD, 10 runs (284 atoms): 726 to 1,392 s each on 16 vCPUs (AMD EPYC, Intel Xeon).", "r²SCAN relaxation of the stack in our DFT code, 10 runs (374 atoms): 342 to 961 s each on 16 vCPUs (AMD EPYC, Intel Xeon)."]}